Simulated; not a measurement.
{"step": "SiH3F* → SiH3* + F*", "face": "NbSi₂(10-12)", "about": "Part of a network of reactions for the thermal atomic layer deposition of NbSi2 on itself. The slab was cut from the crystal at rev-vdW-DF2's lattice (a = 4.810, c = 6.607 Å), and is 7.6 Å thick, with its lowest 52% of atoms held and Si outermost. In rev-vdW-DF2 it had the lowest surface energy, by only 1 to 3%, of 24 endings of 6 low-index faces that aren't polar, each in its smallest cell, at chemical potentials midway between those of the film's equilibria with its two neighbouring solids. In rev-vdW-DF2's tests of this slab with Cl, CO and an adatom, a finer k-mesh than the energies' moved an energy of adsorption by up to 0.006 eV (0.5%), a wider cell (where the site was the same) by 0.01 eV (1.0%), and more held layers by 0.03 eV (2.5%), where the percentages are of those energies' mean size.", "method": "Plane-wave PAW DFT in our DFT code. rev-vdW-DF2 made the structures and vibrations, from starts that learned potentials proposed, and r²SCAN+rVV10, optB88-vdW and RPBE are single points on those structures. optB88-vdW is close kin to rev-vdW-DF2, so their agreement shows little, and RPBE has no dispersion, so it binds large fragments too weakly. A star marks what is adsorbed. Each fragment is alone in its cell on a clean face, where a film that grows is crowded and rough. Energies are electronic, with no zero-point energy unless they say so. The slab is Nb27Si60, with its lowest 45 atoms held, in a cell of 1.53 nm² by 22.5 Å, with a dipole correction. Its k-mesh is 2×2 shifted for structures and 3×3 shifted for energies, which are extrapolated from a Gaussian smearing of 0.2 eV. Each energy had a search for lower electronic states. rev-vdW-DF2's also tested for a magnet, and the other methods have spin only where it found one. Wavenumbers are with the slab held still, so by the reduced mass the stretch of a bond to one of its atoms is too low, by up to about half where that atom is much the lighter. Reactants and products are each at their lowest found, and apart, from runs that aren't among those timed here. For a metal complex that any cycle doses, a whole silane, H2, O2, O3 and N2O, that is only among the forms in which it lands from the gas. Free molecules and solids were relaxed in rev-vdW-DF2 too, in cells and meshes of their own, and each method has one cutoff for them and the slab. Atoms count as bonded within 1.22 times the sum of their covalent radii plus 0.1 Å, and hollows of different stacking aren't told apart.", "search": "The learned potential PET-MAD began 18 scans and 40 guesses with the bonds half made, and refined the lowest, which it also tried at 24 other places. Another learned potential climbed from 32 copies of the lowest tops. DFT tried 2 of the lowest paths, and a lower one may exist. Moves between sites and conformers are taken to be faster than the step. One calculator jumped between all these structures, which is the likely cause of any warning on its trajectory's energy.", "known_errors": ["Against 15 barriers of small molecules on Ru, Rh, Ir and NiAl, derived from measurements (three are those of functionals that match molecular beams, one of them RPBE), the mean absolute error was 0.41 eV (46% of the mean size) in rev-vdW-DF2, 0.50 (55%) in r²SCAN+rVV10, 0.35 (39%) in optB88-vdW and 0.16 (18%) in RPBE. On average rev-vdW-DF2 put the 7 from the gas 0.56 eV (77%) too low, the 5 splittings on the surface 0.29 eV (31%) too low and the 3 recombinations 0.28 eV (22%) too high. In rev-vdW-DF2, 29 differences between them of over 0.2 eV (0.87 on average) were 58% off, and 86% had the right sign. So rev-vdW-DF2 missed our pass mark (0.2 eV and 25%, with differences under 50% off and 85% right in sign). RPBE met it. Trends between faces are barely tested. No measured case had a halogen, a precursor or a large ligand, or was on Mo or a silicide.", "A random 162 steps were searched again on PET-MAD alone, about three times as hard and from another seed. In rev-vdW-DF2 its top was over 0.1 eV lower (about 14% of a typical barrier) in 24, and that much higher in 11. Only 10 of the lower ones were converged saddles that lead to the products, and those were at most 0.5 eV lower.", "As a test of the program alone, VASP made r²SCAN+rVV10 single points on the same structures for 1099 steps of smaller fragments without spin. Its barriers differed from our DFT code's by a mean 0.004 eV (0.6% of their mean size), and by at most 0.03."], "outcome": "The top is a saddle that was converged on DFT's forces, with a negative curvature along its mode. DFT relaxations from its two sides gave the structures before and after it. Those could stop at 0.05 eV/Å, so either may be a shelf and no true minimum.", "top_above_the_reactants_eV": {"rev-vdW-DF2": 0.54, "r²SCAN+rVV10": 0.6, "optB88-vdW": 0.57, "RPBE": 0.62, "range": "0.08 eV, 14% of their mean size (0.06 eV without RPBE)"}, "top_above_the_free_molecule_eV": {"rev-vdW-DF2": -0.46, "r²SCAN+rVV10": -0.49, "optB88-vdW": -0.28, "RPBE": 0.28, "range": "0.77 eV, 204% of their mean size (0.21 eV without RPBE)", "signs": "differ, but only by RPBE's"}, "reaction_energy_eV": {"rev-vdW-DF2": -0.07, "r²SCAN+rVV10": -0.14, "optB88-vdW": -0.18, "RPBE": -0.04, "range": "0.14 eV, 130% of their mean size (0.11 eV without RPBE)", "signs": "agree"}, "rates": {"about": "By transition-state theory, at kT/h over the highest in free energy of the top and the two sides, with no tunnelling, diffusion or count of equivalent paths. Where two fragments meet, a constant is per site, and is to be multiplied by both coverages. The adsorbate's atoms vibrate harmonically on a rigid slab, with imaginary modes and those under 50 cm⁻¹ raised to that, which understates the entropy of what is loosely bound.", "°C": [200, 300, 400], "forward": {"rev-vdW-DF2_zero_point_change_to_the_top_eV": -0.04, "rev-vdW-DF2_prefactor_over_the_top_at_300_°C_per_s": "3.3e+12", "log10_rate_constant_per_s": {"rev-vdW-DF2": [7.1, 8.1, 8.8], "r²SCAN+rVV10": [6.5, 7.6, 8.3], "optB88-vdW": [6.9, 7.9, 8.6], "RPBE": [6.3, 7.4, 8.2], "range": [0.8, 0.7, 0.6], "range_without_RPBE": [0.6, 0.5, 0.5]}}, "backward": {"rev-vdW-DF2_zero_point_change_to_the_top_eV": -0.03, "rev-vdW-DF2_prefactor_over_the_top_at_300_°C_per_s": "2.9e+12", "log10_rate_constant_per_s": {"rev-vdW-DF2": [6.2, 7.3, 8.1], "r²SCAN+rVV10": [4.9, 6.2, 7.1], "optB88-vdW": [4.9, 6.2, 7.1], "RPBE": [5.7, 6.9, 7.7], "range": [1.3, 1.1, 1.0], "range_without_RPBE": [1.3, 1.1, 1.0]}}, "from_the_gas": {"about": "Of an ideal gas that is trapped at every collision, and then either leaves or takes this step, on 15 sites a nm².", "collisions_per_site_and_s_at_10_Pa": [11000.0, 10000.0, 9600.0], "log10_chance_per_collision": {"rev-vdW-DF2": [-0.1, -0.4, -0.7], "r²SCAN+rVV10": [0.0, -0.2, -0.6], "optB88-vdW": [-1.2, -1.7, -2.0], "RPBE": [-7.2, -6.6, -6.2], "range": [7.2, 6.4, 5.6], "range_without_RPBE": [1.2, 1.5, 1.4]}}}, "in_rev-vdW-DF2": {"apart": {"SiH3F*": "Si to 2 Nb and 1 Si; H to 1 Nb (×2)", "F*": "F to 1 Nb and 1 Si", "SiH3*": "Si to 1 Nb and 1 Si; H to 1 Nb"}, "along_the_path": {"before": {"eV_against_the_top_on_the_structures_mesh": -0.56, "parting_F1–Si2_Å": 1.63, "bonded": "Si to 2 Nb and 1 Si; H to 1 Nb (×2)"}, "top": {"eV_against_the_top_on_the_structures_mesh": 0.0, "parting_F1–Si2_Å": 2.08, "bonded": "F to 1 Si; Si to 2 Nb and 1 Si; H to 1 Nb (×2)"}, "after": {"eV_against_the_top_on_the_structures_mesh": -0.35, "parting_F1–Si2_Å": 3.49, "bonded": "F to 1 Si; Si to 2 Nb and 1 Si; H to 1 Nb (×2)"}}, "at_the_top": {"bonds_to_the_slab_Å": {"F1–Si(s)": [1.82], "Si2–Si(s)": [2.5], "Si2–Nb(s)": [2.52, 2.74], "H3–Nb(s)": [1.88], "H4–Nb(s)": [1.97]}, "own_bonds_Å": {"F1–Si2": 2.08, "Si2–H3": 1.69, "Si2–H4": 1.64, "Si2–H5": 1.48}, "bader_charge_e": -0.9, "bader_charges_e": {"F1": -0.89, "Si2": 1.71, "H3": -0.52, "H4": -0.6, "H5": -0.61}, "work_function_eV": {"clean": 4.98, "with_it": 4.82}, "d_band_centre_of_the_bonded_atoms_when_clean_eV": 0.62, "largest_move_of_a_slab_atom_Å": 0.25, "wavenumbers_cm-1": "186i 135 174 216 304 375 403 543 630 701 1113 1286 1358 1507 2202", "structure_Å": "F1 0.00 0.00 1.53; Si2 1.46 1.43 1.15; H3 2.40 0.03 1.11; H4 0.35 2.57 0.78; H5 1.62 1.73 2.59; Si(s) -0.04 -1.02 0.03; Nb(s) 0.94 2.96 -1.06; Nb(s) 2.39 0.08 -0.77; Si(s) 3.41 2.57 0.07"}}, "run_times": ["a search for a fragment's poses with the learned potential PET-MAD (92 atoms): 308 s on 16 vCPUs (AMD EPYC).", "a search for a step's saddles with the learned potential PET-MAD (92 atoms): 485 s on 16 vCPUs (AMD EPYC).", "rev-vdW-DF2 search for a saddle and its ends in our DFT code, with the learned potential PET-MAD choosing the steps (92 atoms): 661 s on 16 vCPUs (AMD EPYC).", "rev-vdW-DF2 relaxation of a slab in our DFT code (87 atoms): 33 s on 16 vCPUs (AMD EPYC).", "rev-vdW-DF2 single point on a slab in our DFT code, with a search for lower electronic states, 3 runs (87 to 92 atoms): 16 to 233 s each on 16 vCPUs (AMD EPYC).", "r²SCAN+rVV10 single point on a slab in our DFT code, with a search for lower electronic states, 2 runs (87 to 92 atoms): 126 to 136 s each on 16 vCPUs (AMD EPYC).", "optB88-vdW single point on a slab in our DFT code, with a search for lower electronic states, 2 runs (87 to 92 atoms): 36 to 54 s each on 16 vCPUs (AMD EPYC).", "RPBE single point on a slab in our DFT code, with a search for lower electronic states, 2 runs (87 to 92 atoms): 31 to 41 s each on 16 vCPUs (AMD EPYC).", "searches for saddles and their ends with a learned potential, and not DFT (92 atoms): 18 s on one shared H100.", "rev-vdW-DF2 force constants of an adsorbate by finite differences in our DFT code (92 atoms): 400 s on 16 vCPUs (AMD EPYC)."]}